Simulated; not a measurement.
{"formula": "V2Te2O9", "space_group": "P2_1/c", "property": "spin–orbit splittings at the band edges", "method": {"name": "r²SCAN with spin–orbit coupling", "program": "dft", "known_error": "In our tests on 11 semiconductors with no atom heavier than tellurium, r²SCAN's split-off energies were typically 5% under the measured ones (in Carrier and Wei, arXiv:cond-mat/0403409), while its gaps are usually too narrow, and its spin splittings have had only one test against measurement (Sakano et al., arXiv:1205.3005)."}, "notes": ["The bands, and so the gap, were made self-consistent with spin–orbit coupling, with no atom moved.", "The crystal has an inversion, which with time reversal keeps every level twofold, so no band's spins are split.", "Coordinates of k are in the reciprocal axes of the conventional cell.", "The remaining notes are on the crystal's structure and ground state.", "In our tests on thirteen oxides of pentavalent V, the gap in r²SCAN was from 13% narrower than the measured one to 30% wider, and more often wider."], "structure": {"cell": {"a": 7.23, "b": 9.583, "c": 10.112, "beta": 93.96}, "sites": [["V", "4e", -0.0012, 0.249, 0.0397], ["V", "4e", 0.2915, 0.537, 0.2645], ["Te", "4e", 0.1377, 0.0205, 0.2881], ["Te", "4e", 0.4565, 0.2207, 0.5623], ["O", "4e", 0.0727, 0.6378, 0.57], ["O", "4e", 0.0611, 0.6394, 0.3058], ["O", "4e", 0.0951, 0.0601, 0.6739], ["O", "4e", 0.1695, 0.1512, 0.4292], ["O", "4e", 0.1906, 0.6417, 0.9498], ["O", "4e", 0.2435, 0.1963, 0.125], ["O", "4e", 0.3472, 0.0422, 0.8983], ["O", "4e", 0.4081, 0.7024, 0.2802], ["O", "4e", 0.4452, 0.0418, 0.6433]], "relaxed_in": "r²SCAN", "starting_structure": "a measured one from the Crystallography Open Database"}, "values": {"r²SCAN_gap_without_the_coupling_eV": 2.19, "r²SCAN_gap_with_the_coupling_eV": 2.19, "valence_top_at": "near k = (0.5, 0.42, 0)", "conduction_bottom_at": "near k = (0.5, 0, −0.17)", "valence_spin_splitting_meV": 0, "valence_spin_splitting_coefficient_α_eV_Å": 0, "conduction_spin_splitting_meV": 0, "conduction_spin_splitting_coefficient_α_eV_Å": 0}, "measured": ["Measured on Te2V2O9 (Fdd2): band gap 2.0 eV (single crystal, absorption edge).", "Measured on V2Te2O9 (Fdd2): optical gap 2.0 eV (roughly, from the cutoff near 620 nm, at an unstated temperature, by optical transmission, on a single crystal)."], "ground_state": {"method": "r²SCAN", "program": "dft", "energy_above_hull_meV_per_atom": 0, "magnetic_order": "none"}, "notes_on_the_results": {"notes": ["Without the coupling, neither edge is a threefold level that lies clear of the other bands, so no split-off energy is given."]}, "run_times": {"this_property": ["r²SCAN+SOC single point with band energies (52 atoms, 16 k-points, with a search for the band edges over many further k-points): 64 s on 16 vCPUs (AMD EPYC)."]}}